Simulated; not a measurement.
{"formula": "Li4MgRh2Ge", "space_group": "P-4m2", "property": "relaxed structure and formation energy", "method": {"name": "r²SCAN", "program": "dft", "known_error": "On alloys and other crystals with few anions or none in our tests, it missed measured formation enthalpies by 0.05 eV per atom and volumes by 1.5% on average. Its competing phases and elements may have used any of our builds. Put on one zero, their energies agreed within 0.13 meV per atom in nine of ten, but about one magnetic run in fifty ended in another state."}, "notes": ["A learned potential took the relaxation's first steps, and DFT finished it. No distortion of lower symmetry was looked for, except any that an order of spins or orbitals brings, so the crystal may be unstable against one.", "The hull is built from a list of measured and predicted phases of these elements, in the same method. Most of those were relaxed by a learned potential and then loosely by DFT, which in a few left the potential's cell as it was.", "In our tests the cohesive energies of 22 transition metals missed by 0.4 eV per atom on average, and a compound carries its elements' errors in proportion.", "The states at the Fermi level are averaged over about 0.1 eV.", "A label such as Li1 counts that element's sites, in the structure's order.", "The formation energy is relative to bcc Li, hcp Mg, fcc Rh and diamond Ge.", "Our list of phases has no other structure of this formula, so none was compared."], "structure": {"cell": {"a": 4.242, "c": 6.188}, "sites": [["Li", "1a", 0, 0, 0], ["Li", "1c", 0.5, 0.5, 0.5], ["Li", "2g", 0, 0.5, 0.2683], ["Mg", "1b", 0.5, 0.5, 0], ["Rh", "2g", 0, 0.5, 0.7208], ["Ge", "1d", 0, 0, 0.5]], "relaxed_in": "r²SCAN", "before_relaxation": {"source": "a calculated one from the Open Quantum Materials Database", "space_group": "P-4m2", "cell": {"a": 4.296, "c": 6.085}, "sites": [["Li", "1a", 0, 0, 0], ["Li", "1c", 0.5, 0.5, 0.5], ["Li", "2g", 0, 0.5, 0.264], ["Mg", "1b", 0.5, 0.5, 0], ["Rh", "2g", 0, 0.5, 0.7247], ["Ge", "1d", 0, 0, 0.5]]}}, "values": {"formation_energy_eV_per_atom": -0.382, "energy_above_hull_meV_per_atom": 45, "cohesive_energy_eV_per_atom": 3.23, "band_gap_eV": 0.0, "states_at_fermi_level_per_eV_per_atom": 0.27, "unenhanced_sommerfeld_coefficient_mJ_per_K2_per_mol_of_atoms": 0.64, "density_g_per_cm3": 4.93, "volume_Å3_per_atom": 13.92, "magnetic_order": "none", "dimensions_of_bonding": 3, "is_polar": false, "nearest_neighbours_Å": {"Li–Rh": 2.52, "Rh–Ge": 2.52, "Li–Li": 2.56, "Li–Mg": 2.69}, "neighbours": {"Li1": "4 Li at 2.69 Å, 4 Rh at 2.74 Å, 4 Mg at 3.00 Å and 2 Ge at 3.09 Å", "Li2": "4 Rh at 2.52 Å, 4 Li at 2.56 Å, 4 Ge at 3.00 Å and 2 Mg at 3.09 Å", "Li3": "4 Li (2 at 2.56 and 2 at 2.69 Å), 2 Ge at 2.56 Å, 2 Mg at 2.69 Å and 5 Rh (1 at 2.80 and 4 at 3.00 Å)", "Mg": "10 Li (4 at 2.69, 4 at 3.00 and 2 at 3.09 Å) and 4 Rh at 2.74 Å", "Rh": "9 Li at 2.52 to 3.00 Å, 2 Ge at 2.52 Å and 2 Mg at 2.74 Å", "Ge": "4 Rh at 2.52 Å and 10 Li (4 at 2.56, 4 at 3.00 and 2 at 3.09 Å)"}, "lowest_mixture_of_other_formulas": [{"formula": "Li3RhGe", "space_group": "P2_13", "share_of_atoms": 0.625, "formation_energy_eV_per_atom": -0.481, "structure_is_from": "our own calculations"}, {"formula": "LiMg4Rh3", "space_group": "P4/mmm", "share_of_atoms": 0.25, "formation_energy_eV_per_atom": -0.448, "structure_is_by_analogy": true}, {"formula": "Li3Rh2", "space_group": "P4_132", "share_of_atoms": 0.078, "formation_energy_eV_per_atom": -0.186, "structure_is_from": "our own calculations"}, {"formula": "Li", "share_of_atoms": 0.047}], "energy_above_that_mixture_meV_per_atom": 45}, "notes_on_the_results": {"notes": ["No lower state came from starting with parallel or opposed spins.", "Its electrons could fill whole bands, but these overlap the next by at least 1.99 eV."]}, "run_times": {"relaxation_and_ground_state": ["The learned potential PET-MAD, first guess at the structure, which DFT may not use (8 atoms): 16 s on 4 vCPUs (Intel Xeon).", "r²SCAN single point, 10 runs: from 9 s (8 atoms, 256 k-points, light settings) to 29 s (16 atoms, 128 k-points, spin-polarised, light settings) on 4 vCPUs (Intel Xeon), summing to 3.3 min.", "r²SCAN relaxation (8 atoms, 384 k-points, 5 steps): 19 s on 4 vCPUs (Intel Xeon).", "r²SCAN relaxation (8 atoms, 768 k-points, 5 steps): 9 s on 16 vCPUs (Intel Xeon).", "r²SCAN single point with band energies (8 atoms, 392 k-points, bands at 193 k-points): 18 s on 4 vCPUs (Intel Xeon).", "Together these used 19 vCPU-minutes."]}}